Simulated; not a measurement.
{"formula": "SrPtSn2Si", "space_group": "I4mm", "property": "plasma frequency and Fermi velocity", "method": {"name": "r²SCAN", "program": "The DFT code and BoltzTraP2 26.3.1", "known_error": "In our tests on 28 metals, its plasma frequencies missed the measured ones by 13% in the median and were mostly too high, most of all in the magnets Fe and FeSn, at 1.7 and 2.6 times the measured."}, "notes": ["BoltzTraP2 interpolated the bands from 161 irreducible k-points. The sums over the Fermi surface are at 300 K, without spin–orbit coupling. The plasma frequency is Drude's, unscreened. All electrons are taken to have one mean free path λ, which isn't calculated. Correlations that make electrons heavier are left out.", "The remaining notes are on the crystal's structure and ground state.", "r²SCAN puts grey tin, the reference for Sn, about 0.1 eV per atom too far below white tin, the metal (against the real difference in Mehl et al., arXiv:2010.07168). So a metal's formation energy can be about 0.1 eV too high for each Sn atom, as our fit to measured intermetallics also finds, with a wide scatter. That changes its energy above the hull only where elemental Sn is a competing phase."], "structure": {"cell": {"a": 4.674, "c": 10.711}, "sites": [["Sr", "2a", 0, 0, 0], ["Pt", "2a", 0, 0, 0.3702], ["Sn", "4b", 0, 0.5, 0.2431], ["Si", "2a", 0, 0, 0.5867]], "relaxed_in": "r²SCAN", "starting_structure": "a calculated one from the Open Quantum Materials Database"}, "values": {"plasma_frequency_eV": 4.04, "rms_fermi_velocity_1e5_m_per_s": 7.38, "resistivity_times_mean_free_path_1e-16_ohm_m2": 23.3, "lowest_plasma_frequency_eV": 4.0, "highest_plasma_frequency_eV": 4.06, "resistivity_times_mean_free_path_along_best_axis_1e-16_ohm_m2": 21.2, "resistivity_times_mean_free_path_along_worst_axis_1e-16_ohm_m2": 24.6}, "ground_state": {"method": "r²SCAN", "program": "dft", "energy_above_hull_meV_per_atom": 44, "magnetic_order": "none"}, "notes_on_the_results": {"notes": ["The plasma frequency is 4.06 eV in the ab plane and 4.00 along c, with a root mean square of 4.04. On their own k-mesh, these sums have 0.27 states per eV and atom at the Fermi level.", "The resistivity times λ is 24.6 × 10⁻¹⁶ Ω m² in the ab plane and 21.2 along c, with a harmonic mean of 23.3."]}, "run_times": {"this_property": ["r²SCAN single point with band energies, 3 runs (5 atoms, 400 k-points): from 9 s (bands at 66 k-points) to 29 s (bands at 320 k-points) on 4 vCPUs (AMD EPYC), summing to 59 s.", "BoltzTraP2, band interpolation and Boltzmann transport, 2 runs (5 atoms, 3 bands): 10 s (161 irreducible k-points) and 11 s (66 irreducible k-points) on 4 vCPUs (AMD EPYC).", "Together these used 5.3 vCPU-minutes."]}}